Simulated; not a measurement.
{"formula": "Ir2O2F3", "space_group": "C2/c", "property": "magnetic moments under pressure", "method": {"name": "r²SCAN, from cells of slightly less and more volume with the shape and atoms relaxed, at 0 K", "program": "dft", "known_error": "In our tests of r²SCAN on three strongly magnetic metals, the net moment's fall with pressure was within 12% of the measured one in two of them, but three times too small in YFe₂, and in 29 crystals whose d ln m/d ln V was 1 or more, another meta-GGA found no magnetic order in half, and typically differed by a factor of two in the rest."}, "notes": ["The values leave out spin–orbit coupling.", "The remaining notes are on the crystal's structure and ground state.", "Without a U, r²SCAN can turn an insulating oxide or halide with moments into a metal.", "r²SCAN can give a metal moments that are too large, or that the real one lacks, and can choose the wrong order."], "caution": "The crystal's structure or ground state is in some doubt; see the notes after the results.", "structure": {"cell": {"a": 12.505, "b": 4.675, "c": 5.495, "beta": 99.14}, "sites": [["Ir", "8f", 0.1514, 0.2395, 0.2944], ["O", "8f", 0.2034, 0.089, 0.629], ["F", "4e", 0, 0.063, 0.25], ["F", "8f", 0.0964, 0.4161, 0.9585]], "relaxed_in": "r²SCAN", "starting_structure": "a guess, made by putting other elements into another crystal's structure, and relaxing or resizing it with learned potentials"}, "values": {"log_moment_slope_with_log_volume": 0.93, "hydrostatic_bulk_modulus_GPa": 143}, "ground_state": {"method": "r²SCAN", "program": "dft", "energy_above_hull_meV_per_atom": 0, "magnetic_order": "antiferromagnetic", "kind_of_order_is_decided_in_this_method": false}, "notes_on_the_results": {"notes": ["With 2% less and more volume (steps of 0.02 in ln V), and the shape and atoms relaxed, in the same magnetic order, the pressure changes by +2.97 and −2.74 GPa, which is a bulk modulus of 143 GPa. Each 1% of volume changes a by 0.28%, b by 0.26% and c by 0.45%, and the angles too.", "The integral of the spin density's size, which is 0.10 μB per atom, changes by −1.83% when squeezed and by +1.88% when stretched, so d ln m/d ln V is 0.93.", "The remaining notes are on the crystal's structure and ground state.", "The magnetic order is undecided, since the lowest states are too close to rank with confidence.", "Spin–orbit coupling takes the ground state's density of states at the Fermi level from 0.34 to 0.48 per eV per atom.", "Spin–orbit coupling takes the ground state's largest spin moment from 0.16 to 0.07 μB."]}, "run_times": {"this_property": ["r²SCAN relaxation in a fixed cell, 9 runs (28 atoms, 294 k-points, spin-polarised): from 45 s (3 steps) to 2.1 min (4 steps) on 16 vCPUs (AMD EPYC), summing to 11 min."]}}